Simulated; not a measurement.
{"formula": "BiNb3O9", "space_group": "P2_1/m", "property": "effective masses", "method": {"name": "r²SCAN without spin–orbit coupling or phonons, as the bare bands' conductivity masses, averaged over each edge's carriers at 300 K", "program": "The DFT code and BoltzTraP2 26.3.1", "known_error": "In our tests against HSE06 with spin–orbit coupling, r²SCAN's mean masses were 8% off for the electrons of 12 semiconductors and 13% off for the holes of nine, which were mostly too light."}, "notes": ["A carrier's mass is the harmonic mean over directions.", "The distance to the next band is the least at one k-point, among the states within 0.1 eV of the edge.", "Spin–orbit coupling on its heavy atoms can change the masses markedly.", "Coordinates of k are in the reciprocal axes of the conventional cell."], "caution": "Some of these results are doubtful; see the notes after them.", "structure": {"cell": {"a": 5.379, "b": 7.533, "c": 8.259, "beta": 92.17}, "sites": [["Bi", "2e", 0.0384, 0.25, 0.4396], ["Nb", "2a", 0, 0, 0], ["Nb", "4f", 0.4756, 0.0073, 0.701], ["O", "2e", 0.0887, 0.25, 0.9833], ["O", "2e", 0.3471, 0.25, 0.6593], ["O", "2e", 0.4348, 0.25, 0.3108], ["O", "4f", 0.1556, 0.5569, 0.7885], ["O", "4f", 0.2651, 0.5386, 0.4662], ["O", "4f", 0.3201, 0.552, 0.1214]], "relaxed_in": "r²SCAN", "starting_structure": "a calculated one from the Alexandria database"}, "values": {"electron_mass_mₑ": 1.3, "electron_masses_by_direction_mₑ": {"along b": 0.62, "at 21° from c": 1.9, "at 21° from the normal to the bc plane": 4.3}, "electron_density_of_states_mass_mₑ": 2.3, "effective_density_of_conduction_states_at_300_K_per_cm3": 8.6e+19, "conduction_bottom_at": "zone-boundary point k = (0, 0, 0.5)", "distance_to_the_next_conduction_band_eV": 0.02, "hole_mass_mₑ": 2.2, "hole_masses_by_direction_mₑ": {"along b": 1.6, "at 32° from a": 2.2, "at 32° from the normal to the ab plane": 3.4}, "hole_density_of_states_mass_mₑ": 3.9, "effective_density_of_valence_states_at_300_K_per_cm3": 1.9e+20, "valence_top_at": "zone-boundary point k = (0.5, 0, 0)", "distance_to_the_next_valence_band_eV": 0.16}, "ground_state": {"method": "r²SCAN", "program": "dft", "energy_above_hull_meV_per_atom": 13, "magnetic_order": "none"}, "notes_on_the_results": {"notes": ["The valence band comes within 0.02 eV of its top at the zone-boundary point k = (0, 0, 0.5) too.", "HSE06 puts the conduction bottom at zone-boundary point k = (0.5, 0, 0), so the electrons' masses may differ from these.", "The remaining notes are on the crystal's structure and ground state.", "Without spin–orbit coupling, a wide gap in r²SCAN of an oxide of Bi is typically within about 10% of the measured edge of absorption."]}, "run_times": {"this_property": ["r²SCAN single point with band energies, 5 runs (26 atoms, 24 k-points): from 12 s (bands at 53 k-points) to 22 s (bands at 320 k-points) on 16 vCPUs (AMD EPYC), summing to 97 s.", "r²SCAN single point with band energies (26 atoms, 24 k-points, bands at 1 k-point): 10 s on 4 vCPUs (AMD EPYC).", "BoltzTraP2, band interpolation and Boltzmann transport (26 atoms, 5 bands, 558 irreducible k-points): 4 s on 4 vCPUs (AMD EPYC).", "Together these used 27 vCPU-minutes."]}}